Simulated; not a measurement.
{"formula": "K4P2O7", "space_group": "P6_3/mmc", "property": "elastic stiffness", "method": {"name": "r²SCAN, from the stresses under small strains with the atoms relaxed, at 0 K", "program": "dft", "known_error": "In our tests of r²SCAN on semiconductors and insulators without moments, the bulk modulus was typically 6% from the measured one (167 crystals), and the shear modulus 4%, mostly too high (57)."}, "notes": ["The remaining notes are on the crystal's structure and ground state.", "A real form can lie above another if it is made at high pressure or temperature. DFT can also misrank two forms, as r²SCAN puts rutile above anatase, and hcp Co above bcc.", "The gap in r²SCAN is typically 20 to 30% too narrow, by our tests."], "caution": "Some of these results are doubtful; see the notes after them.", "structure": {"cell": {"a": 5.917, "c": 14.882}, "sites": [["K", "2a", 0, 0, 0], ["K", "2b", 0, 0, 0.25], ["K", "4f", "1/3", "2/3", 0.5794], ["P", "4f", "1/3", "2/3", 0.1421], ["O", "2c", "1/3", "2/3", 0.25], ["O", "12k", 0.1909, 0.3818, 0.1136]], "relaxed_in": "r²SCAN", "starting_structure": "a measured one from the Crystallography Open Database"}, "values": {"bulk_modulus_GPa": null, "shear_modulus_GPa": null, "young_modulus_GPa": null, "poisson_ratio": null, "elastically_stable": null, "elastic_constants_GPa": null, "density_g_per_cm3": 2.43}, "measured": ["Measured on K4P2O7 (phase not stated): density 2.33 g/cm³."], "ground_state": {"method": "r²SCAN", "program": "dft", "energy_above_hull_meV_per_atom": 23, "magnetic_order": "none"}, "notes_on_the_results": {"notes": ["A strain of about 1% moves atoms by up to 0.51 Å, and that cell ends about 18 meV per atom below the relaxed crystal. So the crystal is unstable, or only a small barrier keeps it from a lower structure, and there are no reliable elastic constants. Atoms of the site O2, counting that element's sites in the structure's order, move furthest, one of them roughly along [011], under the strain ε₁ = −0.2%, ε₂ = −0.8%, ε₄ = −0.7%, ε₅ = +1.3%, ε₆ = −0.9% (x along a and y in the plane of a and b).", "A linear fit to the stresses all the same gives, in GPa, C₁₁ = 21.1, C₁₂ = 29.2, C₁₃ = 23.5, C₃₃ = 99.7, C₄₄ = 21.0 (atoms relaxed under strains of about 1%, x along a and y in the plane of a and b). By those the crystal would be mechanically unstable. These numbers may be far off, and don't count as results.", "That fit includes the lower structure's stress, so its numbers aren't this crystal's.", "The remaining notes are on the crystal's structure and ground state.", "The crystal lies 23 meV per atom above another structure of this formula, one built by analogy with a form of K₃LiP₂O₇, in space group C2."]}, "run_times": {"this_property": ["r²SCAN relaxation in a fixed cell for the elastic constants, 4 runs (26 atoms, 50 k-points): from 17 s (6 steps) to 57 s (10 steps) on 16 vCPUs (AMD EPYC), summing to 2.3 min."]}}